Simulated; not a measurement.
{"material": "amorphous Mg₀.₇Si₀.₃O₁.₃ on GaN", "family": "amorphous insulators on GaN and silicon carbide", "design": {"channel": "GaN", "host": "Mg", "guest": "Si", "share": 0.3, "nitrogen": 0}, "what": "one periodic stack of amorphous Mg₀.₇Si₀.₃O₁.₃ and GaN(0001), with two interfaces", "formula": "Ga120Mg40H18N120O83Si17", "method": "Quenched from the melt with the learned potential PET-MAD, and partly relaxed in r²SCAN with the channel's inner planes held. The barriers use this stack's line-up, HSE06 edges for the channel, and dielectric-dependent PBE0 edges for the vibrating glass. The channel is two mirrored halves, whose backs are capped with hydrogen and face each other across a gap.", "check_against_measurements": {"summary": "Barriers for holes were compared with 18 photoemission values from three groups, mostly of simple oxides on GaN. A change of insulator within one group's values was 0.63 eV off, against 1.03 eV for predicting no change, but among the metal oxides alone it was hardly better than predicting no change. Barriers for electrons failed the same check (1.6 eV off, no better than no change), and oxynitrides, the interface's own dipole and the other properties are unchecked.", "properties": {"barrier for holes": {"bar": "missed, with an error in a change of 0.63 eV, where 0.5 was allowed and predicting no change gives 1.03", "least_change_taken_as_resolved": "0.65 eV"}}, "failed": {"barrier for electrons": "an error in a change of 1.63 eV, against a bar of 0.50 and 1.60 for predicting no change"}}, "known_limit": "Against 12 measured cases on GaN and SiC, ten of this method's conduction edges were within about 0.8 eV, as often high as low. MgO's was about 3 eV too low, and that of an oxide of Al and Ti 1.5 eV too high. So a change in the barrier for electrons between insulators was no better than predicting none.", "caveats": ["By our own rule, a cell is partly crystallised if its cations' strongest Bragg peak is over half a perfect crystal's. Glassy ones have 0.15 to 0.4 of it, and some lie between.", "The hybrid's gaps of these glasses can miss those of real films by about 2 eV either way. Silica's is 9.9 eV against a measured 8.9 (Afanas'ev and Stesmans, 2000), and MgO's barriers on GaN are 2.3 eV for holes and 0.1 for electrons, against a measured 1.2 and 2.8 (Supardan and colleagues, 2019)."], "why_null": "On GaN, this method put the conduction edge about 3 eV too low for MgO, and 1.5 eV too high for an oxide of Al and Ti, so it gives no barrier for electrons for insulators like those.", "against_photoemission": "This very pair wasn't compared. In the check's MgO on GaN, the insulator's conduction edge over the channel's valence edge is 2.91 eV below one group's measured value, and the barrier for holes is 1.12 eV above one group's measured value. This design may miss by another amount.", "quench_ps": 14.4, "partly_crystallised": false, "strongest_bragg_peak_of_the_cations": 0.326, "barriers_ev": {"electrons": null, "holes": 1.509}, "r2scan_gap_at_one_k_point_ev": 2.021, "largest_force_left_ev_angstrom": 0.057, "structure_from_learned_potential": {"lattice_angstrom": [[9.567, 5.524, 0.0], [-9.567, 5.524, 0.0], [0.0, 0.0, 46.922]], "sites_fractional": [["Ga", 0.007, 0.505, 0.596], ["Ga", 0.1729, 0.8366, 0.5958], ["Ga", 0.0047, 0.0018, 0.5991], ["Ga", 0.1645, 0.3334, 0.5997], ["Ga", 0.3367, 0.6712, 0.594], ["Ga", 0.3368, 0.1734, 0.5991], ["Ga", 0.4966, 0.498, 0.5985], ["Ga", 0.6701, 0.8328, 0.5993], ["Ga", 0.5043, 0.0032, 0.5936], ["Ga", 0.6704, 0.3353, 0.5972], ["Ga", 0.8349, 0.661, 0.5978], ["Ga", 0.8397, 0.166, 0.5997], ["N", 0.1718, 0.6728, 0.5821], ["N", 0.3359, 0.0051, 0.5835], ["N", 0.1696, 0.1712, 0.5844], ["N", 0.3313, 0.4998, 0.5845], ["N", 0.5071, 0.8359, 0.5829], ["N", 0.5046, 0.3366, 0.5844], ["N", 0.6684, 0.6644, 0.5854], ["N", 0.836, 0.9989, 0.5849], ["N", 0.6738, 0.17, 0.5848], ["N", 0.8357, 0.4988, 0.5834], ["N", 0.0013, 0.8306, 0.5855], ["N", 0.0005, 0.3331, 0.5842], ["Ga", 0.1668, 0.6673, 0.5412], ["Ga", 0.333, 0.0012, 0.542], ["Ga", 0.167, 0.1676, 0.5431], ["Ga", 0.3324, 0.4984, 0.5426], ["Ga", 0.5018, 0.8334, 0.5417], ["Ga", 0.5003, 0.3336, 0.5428], ["Ga", 0.6666, 0.6664, 0.5432], ["Ga", 0.8336, 1.0, 0.5433], ["Ga", 0.6692, 0.1682, 0.5425], ["Ga", 0.8335, 0.5, 0.5421], ["Ga", 0.9997, 0.8332, 0.5429], ["Ga", 0.0003, 0.3325, 0.5429], ["N", 0.0, 0.5, 0.529], ["N", 0.1667, 0.8333, 0.529], ["N", 0.0, 0.0, 0.529], ["N", 0.1667, 0.3333, 0.529], ["N", 0.3333, 0.6667, 0.529], ["N", 0.3333, 0.1667, 0.529], ["N", 0.5, 0.5, 0.529], ["N", 0.6667, 0.8333, 0.529], ["N", 0.5, 0.0, 0.529], ["N", 0.6667, 0.3333, 0.529], ["N", 0.8333, 0.6667, 0.529], ["N", 0.8333, 0.1667, 0.529], ["Ga", 0.0, 0.5, 0.4873], ["Ga", 0.1667, 0.8333, 0.4873], ["Ga", 0.0, 0.0, 0.4873], ["Ga", 0.1667, 0.3333, 0.4873], ["Ga", 0.3333, 0.6667, 0.4873], ["Ga", 0.3333, 0.1667, 0.4873], ["Ga", 0.5, 0.5, 0.4873], ["Ga", 0.6667, 0.8333, 0.4873], ["Ga", 0.5, 0.0, 0.4873], ["Ga", 0.6667, 0.3333, 0.4873], ["Ga", 0.8333, 0.6667, 0.4873], ["Ga", 0.8333, 0.1667, 0.4873], ["N", 0.1667, 0.6667, 0.4736], ["N", 0.3333, 1.0, 0.4736], ["N", 0.1667, 0.1667, 0.4736], ["N", 0.3333, 0.5, 0.4736], ["N", 0.5, 0.8333, 0.4736], ["N", 0.5, 0.3333, 0.4736], ["N", 0.6667, 0.6667, 0.4736], ["N", 0.8333, 1.0, 0.4736], ["N", 0.6667, 0.1667, 0.4736], ["N", 0.8333, 0.5, 0.4736], ["N", 0.0, 0.8333, 0.4736], ["N", 1.0, 0.3333, 0.4736], ["Ga", 0.1667, 0.6667, 0.4319], ["Ga", 0.3333, 1.0, 0.4319], ["Ga", 0.1667, 0.1667, 0.4319], ["Ga", 0.3333, 0.5, 0.4319], ["Ga", 0.5, 0.8333, 0.4319], ["Ga", 0.5, 0.3333, 0.4319], ["Ga", 0.6667, 0.6667, 0.4319], ["Ga", 0.8333, 1.0, 0.4319], ["Ga", 0.6667, 0.1667, 0.4319], ["Ga", 0.8333, 0.5, 0.4319], ["Ga", 0.0, 0.8333, 0.4319], ["Ga", 1.0, 0.3333, 0.4319], ["N", 0.0, 0.5, 0.4183], ["N", 0.1667, 0.8333, 0.4183], ["N", 0.0, 0.0, 0.4183], ["N", 0.1667, 0.3333, 0.4183], ["N", 0.3333, 0.6667, 0.4183], ["N", 0.3333, 0.1667, 0.4183], ["N", 0.5, 0.5, 0.4183], ["N", 0.6667, 0.8333, 0.4183], ["N", 0.5, 0.0, 0.4183], ["N", 0.6667, 0.3333, 0.4183], ["N", 0.8333, 0.6667, 0.4183], ["N", 0.8333, 0.1667, 0.4183], ["Ga", 0.0, 0.5, 0.3766], ["Ga", 0.1667, 0.8333, 0.3766], ["Ga", 0.0, 0.0, 0.3766], ["Ga", 0.1667, 0.3333, 0.3766], ["Ga", 0.3333, 0.6667, 0.3766], ["Ga", 0.3333, 0.1667, 0.3766], ["Ga", 0.5, 0.5, 0.3766], ["Ga", 0.6667, 0.8333, 0.3766], ["Ga", 0.5, 0.0, 0.3766], ["Ga", 0.6667, 0.3333, 0.3766], ["Ga", 0.8333, 0.6667, 0.3766], ["Ga", 0.8333, 0.1667, 0.3766], ["N", 0.1667, 0.6667, 0.3629], ["N", 0.3333, 1.0, 0.3629], ["N", 0.1667, 0.1667, 0.3629], ["N", 0.3333, 0.5, 0.3629], ["N", 0.5, 0.8333, 0.3629], ["N", 0.5, 0.3333, 0.3629], ["N", 0.6667, 0.6667, 0.3629], ["N", 0.8333, 1.0, 0.3629], ["N", 0.6667, 0.1667, 0.3629], ["N", 0.8333, 0.5, 0.3629], ["N", 0.0, 0.8333, 0.3629], ["N", 1.0, 0.3333, 0.3629], ["H", 0.3333, 1.0, 0.3412], ["H", 0.1667, 0.1667, 0.3412], ["H", 0.3333, 0.5, 0.3412], ["H", 0.5, 0.8333, 0.3412], ["H", 0.6667, 0.6667, 0.3412], ["H", 0.6667, 0.1667, 0.3412], ["H", 0.8333, 0.5, 0.3412], ["H", 0.0, 0.8333, 0.3412], ["H", 1.0, 0.3333, 0.3412], ["Ga", 0.9999, 0.5028, 0.0004], ["Ga", 0.1631, 0.8291, 0.998], ["Ga", 0.0004, 0.9996, 0.9988], ["Ga", 0.1673, 0.3296, 0.0001], ["Ga", 0.3282, 0.6643, 0.0007], ["Ga", 0.3319, 0.1677, 0.0011], ["Ga", 0.4983, 0.5013, 0.999], ["Ga", 0.6644, 0.8327, 0.002], ["Ga", 0.4994, 0.9986, 0.0027], ["Ga", 0.6681, 0.3342, 0.9989], ["Ga", 0.8292, 0.6638, 0.9992], ["Ga", 0.8314, 0.1654, 0.0026], ["N", 0.1647, 0.6681, 0.0144], ["N", 0.3305, 0.9967, 0.013], ["N", 0.163, 0.1627, 0.0144], ["N", 0.3315, 0.4984, 0.0138], ["N", 0.498, 0.8311, 0.0145], ["N", 0.5019, 0.3356, 0.0131], ["N", 0.6651, 0.6672, 0.0135], ["N", 0.8336, 0.9985, 0.0138], ["N", 0.6654, 0.1674, 0.0143], ["N", 0.8313, 0.4998, 0.0137], ["N", 0.998, 0.8318, 0.0124], ["N", 0.9992, 0.3329, 0.0133], ["Ga", 0.1664, 0.6673, 0.0555], ["Ga", 0.3319, 0.999, 0.0552], ["Ga", 0.1658, 0.166, 0.0556], ["Ga", 0.3335, 0.4997, 0.0552], ["Ga", 0.4994, 0.8325, 0.056], ["Ga", 0.5008, 0.3342, 0.0549], ["Ga", 0.6665, 0.666, 0.0553], ["Ga", 0.8341, 0.9996, 0.0557], ["Ga", 0.6666, 0.1677, 0.0559], ["Ga", 0.833, 0.5, 0.0551], ["Ga", 0.0001, 0.8331, 0.0545], ["Ga", 0.0009, 0.3341, 0.0553], ["N", 0.0, 0.5, 0.069], ["N", 0.1667, 0.8333, 0.069], ["N", 0.0, 0.0, 0.069], ["N", 0.1667, 0.3333, 0.069], ["N", 0.3333, 0.6667, 0.069], ["N", 0.3333, 0.1667, 0.069], ["N", 0.5, 0.5, 0.069], ["N", 0.6667, 0.8333, 0.069], ["N", 0.5, 0.0, 0.069], ["N", 0.6667, 0.3333, 0.069], ["N", 0.8333, 0.6667, 0.069], ["N", 0.8333, 0.1667, 0.069], ["Ga", 0.0, 0.5, 0.1107], ["Ga", 0.1667, 0.8333, 0.1107], ["Ga", 0.0, 0.0, 0.1107], ["Ga", 0.1667, 0.3333, 0.1107], ["Ga", 0.3333, 0.6667, 0.1107], ["Ga", 0.3333, 0.1667, 0.1107], ["Ga", 0.5, 0.5, 0.1107], ["Ga", 0.6667, 0.8333, 0.1107], ["Ga", 0.5, 0.0, 0.1107], ["Ga", 0.6667, 0.3333, 0.1107], ["Ga", 0.8333, 0.6667, 0.1107], ["Ga", 0.8333, 0.1667, 0.1107], ["N", 0.1667, 0.6667, 0.1243], ["N", 0.3333, 1.0, 0.1243], ["N", 0.1667, 0.1667, 0.1243], ["N", 0.3333, 0.5, 0.1243], ["N", 0.5, 0.8333, 0.1243], ["N", 0.5, 0.3333, 0.1243], ["N", 0.6667, 0.6667, 0.1243], ["N", 0.8333, 1.0, 0.1243], ["N", 0.6667, 0.1667, 0.1243], ["N", 0.8333, 0.5, 0.1243], ["N", 0.0, 0.8333, 0.1243], ["N", 1.0, 0.3333, 0.1243], ["Ga", 0.1667, 0.6667, 0.1661], ["Ga", 0.3333, 1.0, 0.1661], ["Ga", 0.1667, 0.1667, 0.1661], ["Ga", 0.3333, 0.5, 0.1661], ["Ga", 0.5, 0.8333, 0.1661], ["Ga", 0.5, 0.3333, 0.1661], ["Ga", 0.6667, 0.6667, 0.1661], ["Ga", 0.8333, 1.0, 0.1661], ["Ga", 0.6667, 0.1667, 0.1661], ["Ga", 0.8333, 0.5, 0.1661], ["Ga", 0.0, 0.8333, 0.1661], ["Ga", 1.0, 0.3333, 0.1661], ["N", 0.0, 0.5, 0.1797], ["N", 0.1667, 0.8333, 0.1797], ["N", 0.0, 0.0, 0.1797], ["N", 0.1667, 0.3333, 0.1797], ["N", 0.3333, 0.6667, 0.1797], ["N", 0.3333, 0.1667, 0.1797], ["N", 0.5, 0.5, 0.1797], ["N", 0.6667, 0.8333, 0.1797], ["N", 0.5, 0.0, 0.1797], ["N", 0.6667, 0.3333, 0.1797], ["N", 0.8333, 0.6667, 0.1797], ["N", 0.8333, 0.1667, 0.1797], ["Ga", 0.0, 0.5, 0.2214], ["Ga", 0.1667, 0.8333, 0.2214], ["Ga", 0.0, 0.0, 0.2214], ["Ga", 0.1667, 0.3333, 0.2214], ["Ga", 0.3333, 0.6667, 0.2214], ["Ga", 0.3333, 0.1667, 0.2214], ["Ga", 0.5, 0.5, 0.2214], ["Ga", 0.6667, 0.8333, 0.2214], ["Ga", 0.5, 0.0, 0.2214], ["Ga", 0.6667, 0.3333, 0.2214], ["Ga", 0.8333, 0.6667, 0.2214], ["Ga", 0.8333, 0.1667, 0.2214], ["N", 0.1667, 0.6667, 0.235], ["N", 0.3333, 1.0, 0.235], ["N", 0.1667, 0.1667, 0.235], ["N", 0.3333, 0.5, 0.235], ["N", 0.5, 0.8333, 0.235], ["N", 0.5, 0.3333, 0.235], ["N", 0.6667, 0.6667, 0.235], ["N", 0.8333, 1.0, 0.235], ["N", 0.6667, 0.1667, 0.235], ["N", 0.8333, 0.5, 0.235], ["N", 0.0, 0.8333, 0.235], ["N", 1.0, 0.3333, 0.235], ["H", 0.3333, 1.0, 0.2568], ["H", 0.1667, 0.1667, 0.2568], ["H", 0.3333, 0.5, 0.2568], ["H", 0.5, 0.8333, 0.2568], ["H", 0.6667, 0.6667, 0.2568], ["H", 0.6667, 0.1667, 0.2568], ["H", 0.8333, 0.5, 0.2568], ["H", 0.0, 0.8333, 0.2568], ["H", 1.0, 0.3333, 0.2568], ["O", 0.7436, 0.5426, 0.7753], ["Mg", 0.9549, 0.4365, 0.712], ["O", 0.4115, 0.7581, 0.9105], ["O", 0.1659, 0.3179, 0.9611], ["Mg", 0.8353, 0.8313, 0.9407], ["Mg", 0.8549, 0.3598, 0.9392], ["Mg", 0.3435, 0.3441, 0.9382], ["O", 0.3551, 0.7626, 0.731], ["O", 0.6089, 0.6624, 0.7458], ["Mg", 0.332, 0.9347, 0.7622], ["O", 0.8071, 0.1363, 0.9619], ["Mg", 0.6508, 0.7902, 0.8338], ["O", 0.1956, 0.9899, 0.7758], ["O", 0.0418, 0.941, 0.8516], ["O", 0.1355, 0.0895, 0.6891], ["O", 0.8748, 0.4691, 0.6773], ["Mg", 0.3217, 0.5208, 0.6524], ["Si", 0.3184, 0.713, 0.6988], ["O", 0.4334, 0.1606, 0.8688], ["Mg", 0.1717, 0.3113, 0.7174], ["Si", 0.3268, 0.6099, 0.831], ["Mg", 0.1506, 0.4766, 0.943], ["O", 0.3209, 0.6693, 0.962], ["O", 0.8236, 0.6225, 0.6384], ["Si", 0.7424, 0.961, 0.8915], ["Mg", 0.5397, 0.3693, 0.8779], ["Mg", 0.1981, 0.0166, 0.6553], ["Mg", 0.789, 0.6127, 0.8204], ["O", 0.0302, 0.5309, 0.6335], ["O", 0.3723, 0.0133, 0.9202], ["O", 0.2538, 0.4469, 0.8177], ["O", 0.6628, 0.8545, 0.96], ["Mg", 0.4952, 0.3436, 0.8178], ["Si", 0.121, 0.6845, 0.8081], ["Mg", 0.3376, 0.8391, 0.9388], ["O", 0.8908, 0.5091, 0.9109], ["O", 0.4604, 0.1688, 0.6877], ["O", 0.3555, 0.3541, 0.7024], ["O", 0.1959, 0.6374, 0.8317], ["Mg", 0.3119, 0.1547, 0.7139], ["O", 0.9297, 0.3977, 0.8627], ["O", 0.2228, 0.7443, 0.7812], ["O", 0.6623, 0.0723, 0.688], ["O", 0.6443, 0.4949, 0.677], ["Mg", 0.7332, 0.9845, 0.6616], ["O", 0.2132, 0.8474, 0.6383], ["O", 0.1535, 0.6482, 0.6908], ["Si", 0.0926, 0.8285, 0.8566], ["Mg", 0.9781, 0.6667, 0.939], ["Mg", 0.4807, 0.0266, 0.7115], ["O", 0.275, 0.9587, 0.7236], ["Si", 0.6637, 1.0, 0.9496], ["Si", 0.2556, 0.3231, 0.8384], ["O", 0.6706, 0.5565, 0.8986], ["Si", 0.3231, 0.053, 0.8905], ["Mg", 0.0636, 0.0724, 0.879], ["Mg", 0.5854, 0.1544, 0.6611], ["O", 0.1525, 0.348, 0.6396], ["Mg", 0.9856, 0.2757, 0.8818], ["O", 0.1244, 0.2535, 0.8602], ["Mg", 0.2757, 0.3529, 0.7781], ["O", 0.5037, 0.5179, 0.9598], ["O", 0.7037, 0.7252, 0.7974], ["O", 0.4813, 0.4497, 0.7843], ["O", 0.1203, 0.8203, 0.8222], ["Mg", 0.1796, 0.0075, 0.9422], ["O", 0.4949, 0.9884, 0.6336], ["O", 0.9893, 0.6637, 0.8645], ["O", 0.6668, 0.0139, 0.9154], ["O", 0.393, 0.8587, 0.6793], ["O", 0.3506, 0.5904, 0.8645], ["O", 0.7106, 0.8074, 0.9046], ["Si", 0.6272, 0.5897, 0.7742], ["O", 0.6761, 0.4194, 0.8357], ["O", 0.3095, 0.4968, 0.917], ["O", 0.0344, 0.0103, 0.6368], ["O", 0.7611, 0.2629, 0.7897], ["O", 0.6775, 0.3288, 0.9591], ["O", 0.4884, 0.3236, 0.9186], ["O", 0.9678, 0.989, 0.783], ["O", 0.672, 0.8208, 0.6383], ["O", 0.4673, 0.7217, 0.8173], ["Mg", 0.8225, 0.1315, 0.7134], ["O", 0.7686, 0.7232, 0.8541], ["O", 0.996, 0.9998, 0.9583], ["Mg", 0.4724, 0.6611, 0.9401], ["O", 0.5399, 0.0823, 0.7542], ["O", 0.8689, 0.9764, 0.6901], ["O", 0.3279, 0.1691, 0.9626], ["O", 0.0132, 0.8153, 0.6849], ["O", 0.6807, 0.3347, 0.6381], ["O", 0.9925, 0.9132, 0.7326], ["O", 0.253, 0.462, 0.7469], ["Mg", 0.8605, 0.4645, 0.7669], ["Si", 0.993, 0.9417, 0.6977], ["Mg", 0.4921, 0.1831, 0.9417], ["O", 0.1461, 0.589, 0.8961], ["O", 0.2449, 0.2158, 0.8127], ["Mg", 0.9759, 0.3632, 0.655], ["O", 0.0224, 0.5796, 0.741], ["O", 0.9097, 0.0723, 0.8986], ["O", 0.8032, 0.2878, 0.7364], ["Mg", 0.7715, 0.8825, 0.7668], ["O", 0.4761, 0.5005, 0.6375], ["Si", 0.756, 0.4761, 0.6587], ["Mg", 0.6476, 0.4844, 0.9378], ["O", 0.229, 0.8935, 0.8762], ["O", 0.9913, 0.3229, 0.921], ["O", 0.3503, 0.181, 0.6374], ["Si", 0.7772, 0.7108, 0.8882], ["Si", 0.0869, 0.0216, 0.7591], ["Si", 0.7094, 0.1654, 0.7609], ["O", 0.3805, 0.6138, 0.6894], ["Mg", 0.1136, 0.0065, 0.8124], ["Mg", 0.1031, 0.7695, 0.7202], ["Mg", 0.9912, 0.1691, 0.9409], ["Mg", 0.0366, 0.6708, 0.6602], ["Si", 0.3609, 0.846, 0.6456], ["O", 0.1746, 0.1813, 0.747], ["O", 0.8158, 0.6602, 0.9597], ["O", 0.959, 0.5585, 0.805], ["Si", 0.9858, 0.5352, 0.883], ["O", 0.1577, 0.8277, 0.9576], ["O", 0.9229, 0.7853, 0.9075], ["O", 0.4102, 0.3859, 0.8508], ["O", 0.0058, 0.2923, 0.6947], ["O", 0.7609, 0.0497, 0.7539], ["Mg", 0.8174, 0.3696, 0.8263], ["O", 0.7064, 0.9535, 0.8591], ["Si", 0.3069, 0.6121, 0.8954], ["O", 0.3442, 0.7001, 0.6339], ["O", 0.5241, 0.9976, 0.962], ["O", 0.8579, 0.1647, 0.6394], ["Mg", 0.6538, 0.6502, 0.6535], ["Mg", 0.21, 0.6093, 0.7536], ["Mg", 0.4362, 0.539, 0.7232], ["O", 0.005, 0.5138, 0.9617], ["Mg", 0.0377, 0.1604, 0.6599], ["Mg", 0.4505, 0.3307, 0.6682], ["O", 0.2055, 0.0917, 0.9041]]}, "structure_after_r2scan": {"lattice_angstrom": [[9.567, 5.524, 0.0], [-9.567, 5.524, 0.0], [0.0, 0.0, 46.922]], "sites_fractional": [["Ga", 0.0061, 0.5042, 0.5963], ["Ga", 0.1721, 0.8358, 0.5963], ["Ga", 0.004, 0.0013, 0.5991], ["Ga", 0.1638, 0.3328, 0.6002], ["Ga", 0.3361, 0.6706, 0.5946], ["Ga", 0.3361, 0.1729, 0.5995], ["Ga", 0.4959, 0.498, 0.5988], ["Ga", 0.6699, 0.8326, 0.5995], ["Ga", 0.5032, 0.0022, 0.5943], ["Ga", 0.6693, 0.3345, 0.5975], ["Ga", 0.834, 0.6602, 0.5981], ["Ga", 0.839, 0.1656, 0.5999], ["N", 0.1714, 0.6723, 0.5823], ["N", 0.3353, 0.0045, 0.5837], ["N", 0.1694, 0.171, 0.5845], ["N", 0.3307, 0.4996, 0.5846], ["N", 0.5065, 0.8355, 0.5832], ["N", 0.504, 0.3364, 0.5846], ["N", 0.6681, 0.6643, 0.5854], ["N", 0.8356, 0.9988, 0.585], ["N", 0.6726, 0.1691, 0.585], ["N", 0.8348, 0.498, 0.5835], ["N", 0.0008, 0.8298, 0.5856], ["N", 0.0002, 0.3327, 0.5844], ["Ga", 0.1669, 0.6674, 0.5416], ["Ga", 0.333, 0.0013, 0.5423], ["Ga", 0.1671, 0.1679, 0.5434], ["Ga", 0.3322, 0.4984, 0.5429], ["Ga", 0.5017, 0.8335, 0.542], ["Ga", 0.5002, 0.3336, 0.5431], ["Ga", 0.6666, 0.6664, 0.5434], ["Ga", 0.8336, 1.0, 0.5435], ["Ga", 0.6691, 0.1681, 0.5428], ["Ga", 0.8333, 0.4998, 0.5424], ["Ga", 0.9997, 0.833, 0.5431], ["Ga", 0.0002, 0.3325, 0.5431], ["N", 0.0, 0.5, 0.529], ["N", 0.1667, 0.8333, 0.529], ["N", 0.0, 0.0, 0.529], ["N", 0.1667, 0.3333, 0.529], ["N", 0.3333, 0.6667, 0.529], ["N", 0.3333, 0.1667, 0.529], ["N", 0.5, 0.5, 0.529], ["N", 0.6667, 0.8333, 0.529], ["N", 0.5, 0.0, 0.529], ["N", 0.6667, 0.3333, 0.529], ["N", 0.8333, 0.6667, 0.529], ["N", 0.8333, 0.1667, 0.529], ["Ga", 0.0, 0.5, 0.4873], ["Ga", 0.1667, 0.8333, 0.4873], ["Ga", 0.0, 0.0, 0.4873], ["Ga", 0.1667, 0.3333, 0.4873], ["Ga", 0.3333, 0.6667, 0.4873], ["Ga", 0.3333, 0.1667, 0.4873], ["Ga", 0.5, 0.5, 0.4873], ["Ga", 0.6667, 0.8333, 0.4873], ["Ga", 0.5, 0.0, 0.4873], ["Ga", 0.6667, 0.3333, 0.4873], ["Ga", 0.8333, 0.6667, 0.4873], ["Ga", 0.8333, 0.1667, 0.4873], ["N", 0.1667, 0.6667, 0.4736], ["N", 0.3333, 1.0, 0.4736], ["N", 0.1667, 0.1667, 0.4736], ["N", 0.3333, 0.5, 0.4736], ["N", 0.5, 0.8333, 0.4736], ["N", 0.5, 0.3333, 0.4736], ["N", 0.6667, 0.6667, 0.4736], ["N", 0.8333, 1.0, 0.4736], ["N", 0.6667, 0.1667, 0.4736], ["N", 0.8333, 0.5, 0.4736], ["N", 0.0, 0.8333, 0.4736], ["N", 1.0, 0.3333, 0.4736], ["Ga", 0.1667, 0.6667, 0.4319], ["Ga", 0.3333, 1.0, 0.4319], ["Ga", 0.1667, 0.1667, 0.4319], ["Ga", 0.3333, 0.5, 0.4319], ["Ga", 0.5, 0.8333, 0.4319], ["Ga", 0.5, 0.3333, 0.4319], ["Ga", 0.6667, 0.6667, 0.4319], ["Ga", 0.8333, 1.0, 0.4319], ["Ga", 0.6667, 0.1667, 0.4319], ["Ga", 0.8333, 0.5, 0.4319], ["Ga", 0.0, 0.8333, 0.4319], ["Ga", 1.0, 0.3333, 0.4319], ["N", 0.0, 0.5, 0.4183], ["N", 0.1667, 0.8333, 0.4183], ["N", 0.0, 0.0, 0.4183], ["N", 0.1667, 0.3333, 0.4183], ["N", 0.3333, 0.6667, 0.4183], ["N", 0.3333, 0.1667, 0.4183], ["N", 0.5, 0.5, 0.4183], ["N", 0.6667, 0.8333, 0.4183], ["N", 0.5, 0.0, 0.4183], ["N", 0.6667, 0.3333, 0.4183], ["N", 0.8333, 0.6667, 0.4183], ["N", 0.8333, 0.1667, 0.4183], ["Ga", 0.0, 0.5, 0.3766], ["Ga", 0.1667, 0.8333, 0.3766], ["Ga", 0.0, 0.0, 0.3766], ["Ga", 0.1667, 0.3333, 0.3766], ["Ga", 0.3333, 0.6667, 0.3766], ["Ga", 0.3333, 0.1667, 0.3766], ["Ga", 0.5, 0.5, 0.3766], ["Ga", 0.6667, 0.8333, 0.3766], ["Ga", 0.5, 0.0, 0.3766], ["Ga", 0.6667, 0.3333, 0.3766], ["Ga", 0.8333, 0.6667, 0.3766], ["Ga", 0.8333, 0.1667, 0.3766], ["N", 0.1667, 0.6667, 0.3629], ["N", 0.3333, 1.0, 0.3629], ["N", 0.1667, 0.1667, 0.3629], ["N", 0.3333, 0.5, 0.3629], ["N", 0.5, 0.8333, 0.3629], ["N", 0.5, 0.3333, 0.3629], ["N", 0.6667, 0.6667, 0.3629], ["N", 0.8333, 1.0, 0.3629], ["N", 0.6667, 0.1667, 0.3629], ["N", 0.8333, 0.5, 0.3629], ["N", 0.0, 0.8333, 0.3629], ["N", 1.0, 0.3333, 0.3629], ["H", 0.3333, 1.0, 0.3412], ["H", 0.1667, 0.1667, 0.3412], ["H", 0.3333, 0.5, 0.3412], ["H", 0.5, 0.8333, 0.3412], ["H", 0.6667, 0.6667, 0.3412], ["H", 0.6667, 0.1667, 0.3412], ["H", 0.8333, 0.5, 0.3412], ["H", 0.0, 0.8333, 0.3412], ["H", 1.0, 0.3333, 0.3412], ["Ga", 0.9994, 0.5029, 0.0003], ["Ga", 0.1623, 0.829, 0.9979], ["Ga", 0.9994, 0.9997, 0.9987], ["Ga", 0.1666, 0.3294, 0.9998], ["Ga", 0.3273, 0.6641, 0.0004], ["Ga", 0.331, 0.1677, 0.0009], ["Ga", 0.4976, 0.5015, 0.9987], ["Ga", 0.6636, 0.8328, 0.0018], ["Ga", 0.4984, 0.9984, 0.0026], ["Ga", 0.6675, 0.334, 0.9989], ["Ga", 0.8285, 0.6637, 0.9992], ["Ga", 0.8305, 0.1653, 0.0025], ["N", 0.1643, 0.6683, 0.0144], ["N", 0.3301, 0.9968, 0.013], ["N", 0.1625, 0.1629, 0.0144], ["N", 0.3309, 0.4983, 0.0137], ["N", 0.4973, 0.8311, 0.0144], ["N", 0.5013, 0.3358, 0.0131], ["N", 0.6643, 0.6673, 0.0135], ["N", 0.8327, 0.9985, 0.0139], ["N", 0.6647, 0.1671, 0.0144], ["N", 0.8308, 0.4996, 0.0137], ["N", 0.9975, 0.8321, 0.0125], ["N", 0.9986, 0.3326, 0.0132], ["Ga", 0.1664, 0.6675, 0.0553], ["Ga", 0.3318, 0.9989, 0.055], ["Ga", 0.1657, 0.1661, 0.0554], ["Ga", 0.3333, 0.4996, 0.055], ["Ga", 0.4993, 0.8324, 0.0558], ["Ga", 0.5007, 0.3343, 0.0547], ["Ga", 0.6663, 0.6661, 0.0552], ["Ga", 0.8341, 0.9996, 0.0556], ["Ga", 0.6664, 0.1677, 0.0558], ["Ga", 0.8329, 0.5, 0.055], ["Ga", 0.9999, 0.8332, 0.0544], ["Ga", 0.0008, 0.3341, 0.0551], ["N", 0.0, 0.5, 0.069], ["N", 0.1667, 0.8333, 0.069], ["N", 0.0, 0.0, 0.069], ["N", 0.1667, 0.3333, 0.069], ["N", 0.3333, 0.6667, 0.069], ["N", 0.3333, 0.1667, 0.069], ["N", 0.5, 0.5, 0.069], ["N", 0.6667, 0.8333, 0.069], ["N", 0.5, 0.0, 0.069], ["N", 0.6667, 0.3333, 0.069], ["N", 0.8333, 0.6667, 0.069], ["N", 0.8333, 0.1667, 0.069], ["Ga", 0.0, 0.5, 0.1107], ["Ga", 0.1667, 0.8333, 0.1107], ["Ga", 0.0, 0.0, 0.1107], ["Ga", 0.1667, 0.3333, 0.1107], ["Ga", 0.3333, 0.6667, 0.1107], ["Ga", 0.3333, 0.1667, 0.1107], ["Ga", 0.5, 0.5, 0.1107], ["Ga", 0.6667, 0.8333, 0.1107], ["Ga", 0.5, 0.0, 0.1107], ["Ga", 0.6667, 0.3333, 0.1107], ["Ga", 0.8333, 0.6667, 0.1107], ["Ga", 0.8333, 0.1667, 0.1107], ["N", 0.1667, 0.6667, 0.1243], ["N", 0.3333, 1.0, 0.1243], ["N", 0.1667, 0.1667, 0.1243], ["N", 0.3333, 0.5, 0.1243], ["N", 0.5, 0.8333, 0.1243], ["N", 0.5, 0.3333, 0.1243], ["N", 0.6667, 0.6667, 0.1243], ["N", 0.8333, 1.0, 0.1243], ["N", 0.6667, 0.1667, 0.1243], ["N", 0.8333, 0.5, 0.1243], ["N", 0.0, 0.8333, 0.1243], ["N", 1.0, 0.3333, 0.1243], ["Ga", 0.1667, 0.6667, 0.1661], ["Ga", 0.3333, 1.0, 0.1661], ["Ga", 0.1667, 0.1667, 0.1661], ["Ga", 0.3333, 0.5, 0.1661], ["Ga", 0.5, 0.8333, 0.1661], ["Ga", 0.5, 0.3333, 0.1661], ["Ga", 0.6667, 0.6667, 0.1661], ["Ga", 0.8333, 1.0, 0.1661], ["Ga", 0.6667, 0.1667, 0.1661], ["Ga", 0.8333, 0.5, 0.1661], ["Ga", 0.0, 0.8333, 0.1661], ["Ga", 1.0, 0.3333, 0.1661], ["N", 0.0, 0.5, 0.1797], ["N", 0.1667, 0.8333, 0.1797], ["N", 0.0, 0.0, 0.1797], ["N", 0.1667, 0.3333, 0.1797], ["N", 0.3333, 0.6667, 0.1797], ["N", 0.3333, 0.1667, 0.1797], ["N", 0.5, 0.5, 0.1797], ["N", 0.6667, 0.8333, 0.1797], ["N", 0.5, 0.0, 0.1797], ["N", 0.6667, 0.3333, 0.1797], ["N", 0.8333, 0.6667, 0.1797], ["N", 0.8333, 0.1667, 0.1797], ["Ga", 0.0, 0.5, 0.2214], ["Ga", 0.1667, 0.8333, 0.2214], ["Ga", 0.0, 0.0, 0.2214], ["Ga", 0.1667, 0.3333, 0.2214], ["Ga", 0.3333, 0.6667, 0.2214], ["Ga", 0.3333, 0.1667, 0.2214], ["Ga", 0.5, 0.5, 0.2214], ["Ga", 0.6667, 0.8333, 0.2214], ["Ga", 0.5, 0.0, 0.2214], ["Ga", 0.6667, 0.3333, 0.2214], ["Ga", 0.8333, 0.6667, 0.2214], ["Ga", 0.8333, 0.1667, 0.2214], ["N", 0.1667, 0.6667, 0.235], ["N", 0.3333, 1.0, 0.235], ["N", 0.1667, 0.1667, 0.235], ["N", 0.3333, 0.5, 0.235], ["N", 0.5, 0.8333, 0.235], ["N", 0.5, 0.3333, 0.235], ["N", 0.6667, 0.6667, 0.235], ["N", 0.8333, 1.0, 0.235], ["N", 0.6667, 0.1667, 0.235], ["N", 0.8333, 0.5, 0.235], ["N", 0.0, 0.8333, 0.235], ["N", 1.0, 0.3333, 0.235], ["H", 0.3333, 1.0, 0.2568], ["H", 0.1667, 0.1667, 0.2568], ["H", 0.3333, 0.5, 0.2568], ["H", 0.5, 0.8333, 0.2568], ["H", 0.6667, 0.6667, 0.2568], ["H", 0.6667, 0.1667, 0.2568], ["H", 0.8333, 0.5, 0.2568], ["H", 0.0, 0.8333, 0.2568], ["H", 1.0, 0.3333, 0.2568], ["O", 0.7354, 0.5405, 0.7762], ["Mg", 0.9445, 0.432, 0.7127], ["O", 0.4089, 0.7579, 0.9104], ["O", 0.1632, 0.317, 0.9608], ["Mg", 0.8323, 0.8306, 0.9407], ["Mg", 0.852, 0.3589, 0.9392], ["Mg", 0.3413, 0.3433, 0.9375], ["O", 0.3442, 0.7593, 0.7319], ["O", 0.6014, 0.6589, 0.7461], ["Mg", 0.3256, 0.9302, 0.7628], ["O", 0.8047, 0.1357, 0.962], ["Mg", 0.6393, 0.7864, 0.8344], ["O", 0.1913, 0.9886, 0.7765], ["O", 0.0364, 0.941, 0.8522], ["O", 0.1304, 0.0868, 0.6892], ["O", 0.8698, 0.4657, 0.6774], ["Mg", 0.3197, 0.5185, 0.6535], ["Si", 0.3108, 0.7113, 0.6995], ["O", 0.4299, 0.1597, 0.8684], ["Mg", 0.1647, 0.3085, 0.7178], ["Si", 0.3192, 0.6096, 0.8308], ["Mg", 0.1475, 0.4754, 0.9424], ["O", 0.3191, 0.6686, 0.9618], ["O", 0.8193, 0.62, 0.6385], ["Si", 0.7365, 0.9596, 0.8916], ["Mg", 0.5371, 0.3701, 0.8774], ["Mg", 0.1957, 0.0161, 0.6558], ["Mg", 0.7813, 0.6109, 0.8208], ["O", 0.0273, 0.5302, 0.6338], ["O", 0.3693, 0.013, 0.92], ["O", 0.2461, 0.4463, 0.818], ["O", 0.6608, 0.8549, 0.9601], ["Mg", 0.4867, 0.3407, 0.8183], ["Si", 0.1109, 0.681, 0.8089], ["Mg", 0.3349, 0.8386, 0.9384], ["O", 0.8862, 0.5082, 0.9114], ["O", 0.4556, 0.1679, 0.6884], ["O", 0.3481, 0.3531, 0.7022], ["O", 0.1873, 0.6353, 0.8324], ["Mg", 0.3065, 0.1536, 0.7146], ["O", 0.9227, 0.3972, 0.8632], ["O", 0.2106, 0.7385, 0.7817], ["O", 0.6564, 0.0691, 0.6885], ["O", 0.641, 0.4934, 0.6773], ["Mg", 0.7291, 0.984, 0.662], ["O", 0.2109, 0.8463, 0.6384], ["O", 0.1468, 0.6465, 0.6912], ["Si", 0.0862, 0.8279, 0.8571], ["Mg", 0.976, 0.6667, 0.939], ["Mg", 0.4749, 0.0256, 0.7123], ["O", 0.269, 0.9572, 0.7241], ["Si", 0.6612, 0.9998, 0.9497], ["Si", 0.2497, 0.3236, 0.8386], ["O", 0.6662, 0.5574, 0.8987], ["Si", 0.3204, 0.0533, 0.8903], ["Mg", 0.0612, 0.0743, 0.8793], ["Mg", 0.5809, 0.1532, 0.662], ["O", 0.151, 0.3466, 0.6399], ["Mg", 0.9779, 0.274, 0.8816], ["O", 0.1184, 0.254, 0.8604], ["Mg", 0.2685, 0.3505, 0.7783], ["O", 0.5012, 0.5167, 0.9596], ["O", 0.6949, 0.7231, 0.798], ["O", 0.4736, 0.4482, 0.7849], ["O", 0.1116, 0.8176, 0.8228], ["Mg", 0.1769, 0.0068, 0.9419], ["O", 0.4922, 0.9865, 0.6342], ["O", 0.9839, 0.6633, 0.8652], ["O", 0.663, 0.0135, 0.9157], ["O", 0.3866, 0.8568, 0.68], ["O", 0.3483, 0.5932, 0.8642], ["O", 0.7061, 0.8069, 0.9048], ["Si", 0.6193, 0.5881, 0.7748], ["O", 0.6673, 0.4183, 0.8367], ["O", 0.3068, 0.4965, 0.9166], ["O", 0.0334, 0.0104, 0.6367], ["O", 0.7541, 0.2604, 0.7903], ["O", 0.6751, 0.3276, 0.9592], ["O", 0.4875, 0.3228, 0.9184], ["O", 0.9637, 0.9889, 0.7834], ["O", 0.6722, 0.8215, 0.6385], ["O", 0.4583, 0.7213, 0.8165], ["Mg", 0.8163, 0.1287, 0.7142], ["O", 0.763, 0.7236, 0.8543], ["O", 0.9933, 0.9994, 0.9584], ["Mg", 0.4703, 0.6599, 0.9396], ["O", 0.5333, 0.0786, 0.7548], ["O", 0.8646, 0.9749, 0.6904], ["O", 0.3258, 0.1679, 0.9625], ["O", 0.0063, 0.8121, 0.6851], ["O", 0.6759, 0.3331, 0.6383], ["O", 0.9892, 0.912, 0.733], ["O", 0.2443, 0.4582, 0.7471], ["Mg", 0.8516, 0.4625, 0.7676], ["Si", 0.988, 0.9396, 0.6981], ["Mg", 0.4902, 0.1822, 0.9414], ["O", 0.1419, 0.5881, 0.8963], ["O", 0.2392, 0.2156, 0.8132], ["Mg", 0.9738, 0.3631, 0.6557], ["O", 0.0124, 0.5757, 0.7415], ["O", 0.904, 0.0703, 0.8985], ["O", 0.7937, 0.2841, 0.7368], ["Mg", 0.7664, 0.8829, 0.7684], ["O", 0.4754, 0.5021, 0.6377], ["Si", 0.7518, 0.4741, 0.6589], ["Mg", 0.6459, 0.4833, 0.9374], ["O", 0.2239, 0.8934, 0.8764], ["O", 0.9869, 0.321, 0.921], ["O", 0.3483, 0.1798, 0.6377], ["Si", 0.7729, 0.7112, 0.8884], ["Si", 0.0827, 0.0197, 0.7596], ["Si", 0.7024, 0.1629, 0.7616], ["O", 0.375, 0.6139, 0.6902], ["Mg", 0.1082, 0.0054, 0.813], ["Mg", 0.0955, 0.7675, 0.7211], ["Mg", 0.988, 0.168, 0.9406], ["Mg", 0.0322, 0.6694, 0.6607], ["Si", 0.3579, 0.8441, 0.6462], ["O", 0.1703, 0.1786, 0.7471], ["O", 0.8141, 0.6602, 0.9599], ["O", 0.9489, 0.5556, 0.806], ["Si", 0.9807, 0.5346, 0.8834], ["O", 0.1554, 0.8274, 0.9577], ["O", 0.9191, 0.7851, 0.9076], ["O", 0.4037, 0.3868, 0.8512], ["O", 0.9993, 0.2901, 0.6952], ["O", 0.7562, 0.0489, 0.7548], ["Mg", 0.8075, 0.3671, 0.827], ["O", 0.6969, 0.9516, 0.8594], ["Si", 0.3036, 0.6124, 0.8952], ["O", 0.3429, 0.6991, 0.6344], ["O", 0.5214, 0.997, 0.9621], ["O", 0.8561, 0.164, 0.6396], ["Mg", 0.6525, 0.6511, 0.6543], ["Mg", 0.1995, 0.6037, 0.7543], ["Mg", 0.4284, 0.5364, 0.724], ["O", 0.0029, 0.5127, 0.9617], ["Mg", 0.0332, 0.1579, 0.6602], ["Mg", 0.4465, 0.3292, 0.6689], ["O", 0.2041, 0.0938, 0.9042]]}, "definitions": "The barrier for holes is the channel's valence edge less the insulator's, and that for electrons is the insulator's conduction edge less the channel's. By our own rule, the glass's valence edge passes over one filled level for every 20 anions, which in oxides usually puts it 0.2 to 0.7 eV under the highest, and with nitrogen can put it further. Its conduction edge passes over up to as many empty levels that are spread over fewer than ten atoms.", "run_times": ["r²SCAN and HSE06 on the channel's crystal (4 atoms): 11 s on 16 vCPUs (Intel Xeon).", "melt, quench and vibrations of the glass with PET-MAD, 6 runs (124 atoms): 2,793 to 3,827 s each on 4 vCPUs (AMD EPYC).", "r²SCAN relaxation of the glass in the DFT code, 6 runs (124 atoms): 147 to 289 s each on 16 vCPUs (AMD EPYC, Intel Xeon).", "levels of the glass in the DFT code, once with HSE06 and twice with dielectric-dependent PBE0, 6 runs (124 atoms): 283 to 440 s each on 16 vCPUs (AMD EPYC, Intel Xeon).", "melt and quench of the insulator on the channel with PET-MAD, 10 runs (308 atoms): 787 to 2,483 s each on 16 vCPUs (AMD EPYC, Intel Xeon).", "r²SCAN relaxation of the stack in the DFT code, 10 runs (398 atoms): 310 to 1,416 s each on 16 vCPUs (AMD EPYC, Intel Xeon)."]}